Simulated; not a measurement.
{"formula": "TiFe4Al8", "space_group": "I4/mmm", "property": "relaxed structure and formation energy", "method": {"name": "r²SCAN", "program": "dft", "known_error": "On magnetic metals in our tests, it missed measured formation enthalpies by 0.08 eV per atom and volumes by 2% on average. Its competing phases and elements may have used one too. Put on one zero, their energies agreed within 0.13 meV per atom in nine of ten, but about one magnetic run in fifty ended in another state."}, "notes": ["A learned potential took the relaxation's first steps, and DFT finished it. No distortion of lower symmetry was looked for, except any that an order of spins or orbitals brings, so the crystal may be unstable against one.", "The hull is built from a list of measured and predicted phases of these elements, in the same method. Most of those were relaxed by a learned potential and then loosely by DFT, which in a few left the potential's cell as it was.", "In our tests the cohesive energies of 22 transition metals missed by 0.4 eV per atom on average, and a compound carries its elements' errors in proportion.", "The states at the Fermi level are averaged over about 0.1 eV.", "A label such as Al1 counts that element's sites, in the structure's order.", "The formation energy is relative to ω-Ti (lower in r²SCAN than its usual form), ferromagnetic bcc Fe and fcc Al.", "Our list of phases has no other structure of this formula, so none was compared.", "r²SCAN puts the magnetic metals Cr, Fe and Co too low in energy beside many of their compounds, so one that has been made can seem unstable, most of all where that element is among its competing phases. In our tests, the formation energies of CoSb, Co₂P, Zr₂Co, HfCo₂, FeGe, FeSi and Cr₃Si lay about 0.1 to 0.2 eV per atom above measured ones, but those of Pt's alloys with Cr or Fe (CrPt₃, FePt, FePt₃ and Fe₃Pt) lay about as far below.", "r²SCAN can give a metal moments that are too large, or that the real one lacks, and can choose the wrong order."], "structure": {"cell": {"a": 8.538, "c": 4.941}, "sites": [["Ti", "2a", 0, 0, 0], ["Fe", "8f", 0.25, 0.25, 0.25], ["Al", "8i", 0.3337, 0, 0], ["Al", "8j", 0.2845, 0.5, 0]], "relaxed_in": "r²SCAN", "before_relaxation": {"source": "a guess, made by putting other elements into another crystal's structure, and relaxing or resizing it with learned potentials", "space_group": "I4/mmm", "cell": {"a": 8.523, "c": 4.96}, "sites": [["Ti", "2a", 0, 0, 0], ["Fe", "8f", 0.25, 0.25, 0.25], ["Al", "8i", 0.3326, 0, 0], ["Al", "8j", 0.2843, 0.5, 0]]}}, "values": {"formation_energy_eV_per_atom": -0.315, "energy_above_hull_meV_per_atom": 0, "cohesive_energy_eV_per_atom": 4.32, "band_gap_eV": 0.0, "states_at_fermi_level_per_eV_per_atom": 0.4, "unenhanced_sommerfeld_coefficient_mJ_per_K2_per_mol_of_atoms": 0.93, "density_g_per_cm3": 4.49, "volume_Å3_per_atom": 13.85, "magnetic_order": "ferrimagnetic", "kind_of_order_is_decided_in_this_method": true, "net_moment_μB_per_formula_unit": 5.89, "dimensions_of_bonding": 3, "is_polar": false, "nearest_neighbours_Å": {"Fe–Fe": 2.47, "Fe–Al": 2.48, "Ti–Al": 2.85}, "neighbours": {"Ti": "12 Al (4 at 2.85 and 8 at 3.08 Å) and 8 Fe at 3.26 Å", "Fe": "2 Fe at 2.47 Å, 8 Al (4 at 2.48 and 4 at 2.57 Å) and 2 Ti at 3.26 Å [icosahedron]", "Al1": "4 Fe at 2.57 Å, 9 Al (5 at 2.67 to 2.84 and 4 at 3.18 Å) and 1 Ti at 2.85 Å", "Al2": "4 Fe at 2.48 Å, 6 Al (2 at 2.60, 2 at 2.67 and 2 at 2.81 Å) and 2 Ti at 3.08 Å [distorted icosahedron]"}, "lowest_mixture_of_other_formulas": [{"formula": "Fe3Al4", "space_group": "C2/m", "share_of_atoms": 0.646, "formation_energy_eV_per_atom": -0.251, "structure_is_by_analogy": true}, {"formula": "TiAl3", "space_group": "I4/mmm", "share_of_atoms": 0.287, "formation_energy_eV_per_atom": -0.44}, {"formula": "TiFe6Al6", "space_group": "Immm", "share_of_atoms": 0.067, "formation_energy_eV_per_atom": -0.294, "structure_is_by_analogy": true}], "energy_above_that_mixture_meV_per_atom": -7}, "notes_on_the_results": {"notes": ["The relaxed crystal is itself among the listed phases, one built by analogy with a form of HfFe₄Al₈."]}, "run_times": {"relaxation_and_ground_state": ["The learned potential PET-OMat, first guess at the structure, which DFT may not use (13 atoms): 6 s on 4 vCPUs (AMD EPYC).", "r²SCAN single point, 2 runs (13 atoms, spin-polarised): 92 s (48 k-points) and 3.8 min (256 k-points, light settings) on 4 vCPUs (AMD EPYC).", "r²SCAN single point, 6 runs (spin-polarised, light settings): from 31 s (26 atoms, 128 k-points) to 47 s (13 atoms, 256 k-points) on 16 vCPUs (AMD EPYC), summing to 3.7 min.", "r²SCAN relaxation, 2 runs (spin-polarised): 18 s (13 atoms, 256 k-points, 6 steps) and 50 s (26 atoms, 108 k-points, 9 steps) on 16 vCPUs (AMD EPYC).", "r²SCAN single point, 4 runs (13 atoms, 256 k-points, light settings): from 11 s to 25 s (spin-polarised) on 4 vCPUs (AMD EPYC), summing to 75 s.", "r²SCAN single point, 8 runs (spin-polarised): from 11 s (13 atoms, 500 k-points) to 57 s (26 atoms, 250 k-points) on 16 vCPUs (AMD EPYC), summing to 3.2 min.", "r²SCAN single point with band energies (13 atoms, 500 k-points, bands at 140 k-points, spin-polarised): 20 s on 16 vCPUs (AMD EPYC).", "Together these used 2.7 vCPU-hours."]}}